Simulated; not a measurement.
{"formula": "Sr2Ge2Se5", "space_group": "P2_1/c", "property": "point defect", "of": {"defect": "interstitial H"}, "method": {"name": "HSE06 supercell at one k-point, with the atoms held where r²SCAN+rVV10 left them after a search in PBEsol, and corrected for its size", "program": "VASP 6.6.1, with our DFT code for the band gap and the permittivities, and pydefect 0.10.1 for the correction", "known_error": "Hydrogen's levels were 0.09 eV from measured ones on average in eight semiconductors."}, "notes": ["Charges from +1 to −1 were calculated, in a supercell of 72 atoms whose images lie 12.1 Å apart. There, at one mean-value k-point, away from Γ, VASP relaxed 13 defect structures with PBEsol, and then, with r²SCAN+rVV10, the best at each charge that the defect held. A relaxation stops, often at its first step in the second functional, once it is predicted to gain under 4 meV more in the first or 8 meV in the second, and that gain is counted. One that runs out of steps may have up to 50 meV left. The size correction (after Kumagai and Oba) uses a static permittivity of 11.5 to 15.6 by axis.", "Only its likeliest places were calculated, so a lower one may have been missed. Only the nearest neighbours are listed, so longer bonds may be left out.", "The remaining notes are on the crystal's structure and ground state.", "The gap in r²SCAN+rVV10 is typically 20 to 30% too narrow, by our tests."], "caution": "Some of these results are doubtful; see the notes after them.", "structure": {"cell": {"a": 8.451, "b": 12.29, "c": 12.094, "beta": 130.58}, "sites": [["Sr", "4e", 0.0142, 0.1625, 0.4685], ["Sr", "4e", 0.4597, 0.6971, 0.5211], ["Ge", "4e", 0.1589, 0.0507, 0.1638], ["Ge", "4e", 0.4861, 0.0195, 0.6879], ["Se", "4e", 0.0656, 0.2056, 0.2214], ["Se", "4e", 0.0996, 0.0887, 0.9406], ["Se", "4e", 0.253, 0.5575, 0.9575], ["Se", "4e", 0.3224, 0.5079, 0.286], ["Se", "4e", 0.4776, 0.7125, 0.7928]], "relaxed_in": "r²SCAN+rVV10", "starting_structure": "a calculated one from the Materials Project"}, "values": {"host_band_gap_eV": 2.15, "stable_charges": null, "transition_levels": [{"charges": "+1/-1", "above_valence_band_eV": null, "below_conduction_band_eV": null}]}, "ground_state": {"method": "r²SCAN+rVV10", "program": "our DFT code", "energy_above_hull_meV_per_atom": 0, "magnetic_order": "none"}, "notes_on_the_results": {"notes": ["VASP then ran HSE06 on two of the defect's structures and on the perfect cell, with the atoms held. Those are the states that were stable in r²SCAN or might become so, and the hybrid hasn't tested any other charge. The valence-band top is the perfect cell's highest level, moved by r²SCAN's step from its k-point to the true top, and the gap of 2.1 eV is HSE06's by our DFT code.", "As the Fermi level rises through the gap, the defect's charge seems to go from +1 to −1. (+1/−1) isn't settled: at a charge of 0, the search for a trapped electron found only one that has at most a quarter of its orbital on any one atom, and whose depth this method can't give. Such a carrier can still be a small polaron that one atom shares with its neighbours. By r²SCAN or r²SCAN+rVV10, with the self-interaction taken out, most that we examined had over two thirds of their orbital on seven atoms. Whatever that state's energy, the charges +1 and −1 cross 1.68 eV above the valence-band top and 0.47 eV below the conduction-band bottom, so the donor level is at least that deep. The charge of −1 may not be stable at all, since the state at a charge of 0 may lie lower.", "Counting from the valence-band top, the study from r²SCAN+rVV10's energies, in the same gap, has (+1/−1) unsettled at 1.59 eV.", "At a charge of +1, it has 1 Se at 1.51 Å. At a charge of −1, it has 1 Ge at 1.62 Å."]}, "run_times": {"this_property": ["Our DFT code, r²SCAN single point (36 atoms, 12 k-points): 48 s on 4 vCPUs (AMD EPYC).", "Our DFT code, r²SCAN single point (36 atoms, 54 k-points): 38 s on 16 vCPUs (AMD EPYC).", "Our DFT code, r²SCAN single point with band energies, 3 runs (36 atoms, 12 k-points): from 33 s (bands at 29 k-points) to 57 s (bands at 54 k-points) on 16 vCPUs (AMD EPYC), summing to 2.0 min.", "Our DFT code, HSE06 single point with band energies (36 atoms, 8 k-points, bands at 2 k-points): 6.0 min on 32 vCPUs (AMD EPYC).", "Our DFT code, r²SCAN single point with band energies (36 atoms, 24 k-points, bands at 4 k-points): 19 s on 16 vCPUs (AMD EPYC).", "Our DFT code, r²SCAN DFPT Γ-point phonons, permittivity and Born charges with their ground state (36 atoms, 24 k-points, further k-points of its own for the field's response): 7.3 min on 16 vCPUs (AMD EPYC).", "pydefect, finite-size charge corrections, 29 runs: 2 to 3 s each on 4 vCPUs (AMD EPYC), summing to 68 s.", "Its runs, timed or not, include those on the perfect crystal, and the semilocal search for the defect's structures."]}}